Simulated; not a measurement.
{"property": "binding energies and charge levels of a defect pair", "host": "fluorite CaF₂", "formula": "CaF2", "space_group": "Fm-3m", "defect": "La on a site of Ca next to a vacancy of F", "symbol": "La_Ca–v_F", "method": "The defects' values and the gaps are calculated by DFT, and not measured. The main ones are the hybrid HSE06's, with PBE0's and r²SCAN's beside them where those were obtained. The program is the DFT code, a plane-wave PAW code, at 420 eV, with one mean-value k-point in each supercell. In every functional the cell is held at r²SCAN's lattice, and the host's sites and the distances between them are r²SCAN's. At each charge r²SCAN relaxed many starts in the small cell (sites, bonds made or broken, spins and random moves), and the best of those in the main cell. HSE06 then relaxed the best few at the charges that might be stable, with further starts where a carrier might settle on one atom. PBE0, whose gap is wider, relaxed HSE06's lowest states again. Charged cells have Kumagai and Oba's correction (Phys. Rev. B 89, 195205), by our own code, with the static permittivity. Band edges are the perfect crystal's in the same functional, a hybrid's from a coarse mesh plus r²SCAN's change to a fine one, and they aren't shifted to the measured gap. As a check of the size, r²SCAN's lowest structures were relaxed again in the large cell. There is no spin–orbit coupling, dispersion term or vibrational energy. Each run's spin is collinear and fixed. Open shells with no net spin were tried only on dangling bonds in a covalent crystal, or where some moments had turned over by themselves. Holes on separate anions were mostly tried only with parallel spins, so their net spin is undecided.", "known_error": "Against 60 measured levels of pairs, most of them in Si and none a deep one in an oxide, this method's HSE06 missed by 0.09 eV on average and by at most 0.42, so close levels or spins may be in the wrong order, and 14 of the 60 came out metastable or at or beyond a band's edge. Against 18 measured binding energies HSE06 missed by 0.21 eV on average and by at most 0.74, nearly always binding too strongly. Other functionals' values weren't checked against measurements. Levels in wide-gap oxides and nitrides are probably less sure, since they move with the share of exact exchange. The large cell moved about 95% of r²SCAN's levels and bindings by 0.09 eV or less, though it tends to move a layered host's further. Searching 61 defects again, with three times the random moves, found a lower state in HSE06 for 5 of them, by 0.2 to 0.5 eV, and at 7 of 183 stable charges.", "definitions": "The two parts are nearest neighbours of their kinds of site, and an interstitial lies beside its partner or on an atom beside it. A binding energy is the separate parts' energy less the pair's, so it's positive where they attract. At a fixed charge the parts share it in the cheapest way that their counted states allow, which may leave a hole (h⁺) or an electron (e⁻) to the crystal. At a given Fermi level each has its own stable charge, and electrons come and go at that level. A neutral defect is the lowest of its neutral state and its charged ones with their carriers given to the crystal, at the band's edge or self-trapped. Each charge has the lowest sites, shape and spin that were found for it, so a level may join states on unlike sites. Levels are thermodynamic. Stable charges, structures and unlabelled values are HSE06's. A level at or just beyond an edge is of a localised state, and may lie inside the real gap, above all where HSE06's is too narrow. Another functional's values are for the same charges, from its own valence band, and may lie outside its own gap. They're left out where no such state was obtained in it, or its lowest isn't counted. A state isn't counted if a carrier has over 30% of its weight spread on the far half of the atoms, so shallow, hydrogen-like levels are missing, and such a donor or acceptor shows as charged across the gap. Nor is one in which the host breaks down at an extreme charge, by joining its anions with more holes than the parts bring or by further atoms leaving their sites, though most that have a milder charge's shape do count, as do most pairs with v_O at +2. Such states weren't searched in full. A state's energy is its cell's less the perfect cell's, with its electrons exchanged at the valence band's top and no reservoir for its atoms. Its nearest atoms are in Å from its middle. An atom's moment is the spin in its share of the cell, which can be a neighbour's dangling bond's. A small v is a vacancy.", "notes_with_values_in_HSE06_unless_they_name_another_method": ["Some of these results are doubtful; see the notes after them."], "band_gap_eV": {"HSE06": 9.45, "PBE0": 10.22, "r2SCAN": 8.03}, "binding_energies": {"at_fixed_charge": [{"reaction": "La_Ca(+1) + v_F(+1) → La_Ca–v_F(+2)", "binding_eV": {"HSE06": -0.88, "PBE0": -0.89, "r2SCAN": -0.89, "r2SCAN_in_the_large_cell": -0.87}}, {"reaction": "La_Ca(+1) + v_F(0) → La_Ca–v_F(+1)", "binding_eV": {"HSE06": 0.11, "PBE0": 0.11, "r2SCAN": 0.15, "r2SCAN_in_the_large_cell": 0.14}}, {"reaction": "La_Ca(+1) + v_F(-1) → La_Ca–v_F(0)", "binding_eV": {"HSE06": 0.96, "PBE0": 0.96, "r2SCAN": 0.99, "r2SCAN_in_the_large_cell": 0.97}}, {"reaction": "La_Ca(0) + v_F(-1) → La_Ca–v_F(-1)", "binding_eV": {"HSE06": 0.65, "PBE0": 0.65, "r2SCAN": 0.69, "r2SCAN_in_the_large_cell": 0.69}}, {"reaction": "La_Ca(-1) + v_F(-1) → La_Ca–v_F(-2)", "binding_eV": {"HSE06": 0.05, "PBE0": 0.03, "r2SCAN": 0.15, "r2SCAN_in_the_large_cell": 0.14}}], "by_fermi_level_in_HSE06": [{"fermi_level": "the host's own trapped hole's", "reaction": "La_Ca(+1) + v_F(+1) → La_Ca–v_F(+2)", "binding_eV": {"HSE06": -0.88}}, {"fermi_level": "mid-gap", "reaction": "La_Ca(+1) + v_F(+1) → La_Ca–v_F(+2)", "binding_eV": {"HSE06": -0.88}}, {"fermi_level": "the conduction band's bottom", "reaction": "La_Ca(-2) + v_F(-1) → La_Ca–v_F(-2) + e⁻", "binding_eV": {"HSE06": -0.06}}], "between_neutral_defects_in_HSE06": {"binding_eV": {"HSE06": 1.01}, "with_their_carriers_in_the_crystal": []}, "further_apart_in_r2SCAN": {"charge": 2, "about": "Some pairings beyond nearest neighbours, on the nearest pair's kinds of site, each relaxed once at its spin, with no search. A negative energy means that it's bound more strongly.", "pairings": [{"sites_apart_Å": 4.51, "energy_above_the_nearest_pair_eV": {"r2SCAN": -0.48}}]}}, "stable_charges_in_HSE06": [2, 1, 0, -1, -2], "charge_transition_levels": [{"transition": "(+2/+1)", "above_valence_band_eV": {"HSE06": 6.67, "PBE0": 7.06, "r2SCAN": 5.42, "r2SCAN_in_the_large_cell": 5.44}, "below_conduction_band_in_HSE06_eV": 2.78}, {"transition": "(+1/0)", "above_valence_band_eV": {"HSE06": 7.71, "PBE0": 8.11, "r2SCAN": 6.65, "r2SCAN_in_the_large_cell": 6.67}, "below_conduction_band_in_HSE06_eV": 1.74}, {"transition": "(0/-1)", "above_valence_band_eV": {"HSE06": 8.91, "PBE0": 9.32, "r2SCAN": 7.67, "r2SCAN_in_the_large_cell": 7.66}, "below_conduction_band_in_HSE06_eV": 0.54}, {"transition": "(-1/-2)", "above_valence_band_eV": {"HSE06": 9.39, "PBE0": 9.8, "r2SCAN": 8.23, "r2SCAN_in_the_large_cell": 8.24}, "below_conduction_band_in_HSE06_eV": 0.06}], "parts_alone": {"La_Ca": {"stable_charges_in_HSE06": [1, 0, -1, -2], "charge_transition_levels": [{"transition": "(+1/0)", "above_valence_band_eV": {"HSE06": 8.61, "PBE0": 9.01, "r2SCAN": 7.37, "r2SCAN_in_the_large_cell": 7.38}, "below_conduction_band_in_HSE06_eV": 0.84}, {"transition": "(0/-1)", "above_valence_band_eV": {"HSE06": 8.78, "PBE0": 9.18, "r2SCAN": 7.7, "r2SCAN_in_the_large_cell": 7.68}, "below_conduction_band_in_HSE06_eV": 0.67}, {"transition": "(-1/-2)", "above_valence_band_eV": {"HSE06": 9.35, "r2SCAN": 8.13}, "below_conduction_band_in_HSE06_eV": 0.11}]}, "v_F": {"stable_charges_in_HSE06": [1, 0, -1], "charge_transition_levels": [{"transition": "(+1/0)", "above_valence_band_eV": {"HSE06": 7.66, "PBE0": 8.06, "r2SCAN": 6.46, "r2SCAN_in_the_large_cell": 6.45}, "below_conduction_band_in_HSE06_eV": 1.79}, {"transition": "(0/-1)", "above_valence_band_eV": {"HSE06": 8.55, "PBE0": 8.96, "r2SCAN": 7.5, "r2SCAN_in_the_large_cell": 7.5}, "below_conduction_band_in_HSE06_eV": 0.9}]}}, "states": [{"method": "HSE06", "charge": 2, "stable_for_fermi_levels_eV": [0.0, 6.67], "net_spin_μB": 0, "structure": "One La lies on an 8-fold site of Ca, with 7 F at 2.30 to 2.35 Å. A 4-fold site of F is empty, 2.49 Å from the La.", "energy_eV": {"HSE06": -3637.846}, "of_which_Kumagai_Oba_correction_eV": 1.098, "nearest_atoms": ["La -0.72 0.72 0.72", "F -2.05 2.04 2.04", "F 0.75 -0.75 1.79", "F 0.75 1.79 -0.75", "F -1.78 -0.76 -0.76", "F -2.03 -0.73 2.02", "F -2.03 2.02 -0.73", "F 0.72 2.03 2.03", "F 0.71 -3.13 -0.71", "F 0.71 -0.71 -3.14", "F 3.15 -0.69 -0.69", "Ca 2.22 -2.22 0.75", "Ca 2.22 0.75 -2.22", "Ca -0.75 -2.23 -2.23"]}, {"method": "HSE06", "charge": 1, "stable_for_fermi_levels_eV": [6.67, 7.71], "net_spin_μB": 1, "structure": "One La lies on an 8-fold site of Ca, with 7 F at 2.37 to 2.41 Å. A 4-fold site of F is empty, 2.33 Å from the La. Its largest moments, in μB, are 0.25 on La, 0.12 on Ca, 0.12 on Ca and 0.12 on Ca.", "energy_eV": {"HSE06": -3631.178}, "of_which_Kumagai_Oba_correction_eV": 0.328, "nearest_atoms": ["La -0.67 0.67 0.67", "F 0.69 -0.69 2.06", "F 0.69 2.06 -0.69", "F -2.05 -0.70 -0.70", "F -2.06 -0.69 2.06", "F 0.69 2.06 2.06", "F -2.06 2.06 -0.69", "F -2.07 2.06 2.06", "Ca 2.09 0.71 -2.09", "Ca 2.09 -2.09 0.71", "Ca -0.71 -2.10 -2.10", "F 0.68 -3.32 -0.68", "F 0.68 -0.68 -3.32", "F 3.33 -0.67 -0.67"]}, {"method": "HSE06", "charge": 0, "stable_for_fermi_levels_eV": [7.71, 8.91], "net_spin_μB": 0, "structure": "One La lies on an 8-fold site of Ca, with 7 F at 2.39 to 2.55 Å. A 4-fold site of F is empty, 2.26 Å from the La.", "energy_eV": {"HSE06": -3623.466}, "of_which_Kumagai_Oba_correction_eV": 0, "nearest_atoms": ["La 0.65 0.65 0.65", "Ca -2.01 -2.01 0.65", "Ca -2.01 0.65 -2.02", "Ca 0.65 -2.02 -2.02", "F -0.65 2.17 -0.65", "F -0.65 -0.65 2.17", "F 2.18 -0.66 -0.65", "F 2.08 -0.68 2.08", "F 2.08 2.08 -0.68", "F -0.68 2.08 2.08", "F 2.12 2.13 2.13", "F -3.45 -0.66 -0.66", "F -0.66 -3.45 -0.67", "F -0.66 -0.67 -3.45"], "next_state_found": {"method": "HSE06", "higher_by_eV": {"HSE06": 0.55}, "net_spin_μB": 2, "structure": "One La lies on an 8-fold site of Ca, with 7 F at 2.44 to 2.54 Å. A 4-fold site of F is empty, 2.19 Å from the La. Its largest moments, in μB, are 0.65 on La, 0.23 on Ca, 0.18 on Ca, 0.18 on Ca, 0.10 on F and 0.10 on F."}}, {"method": "HSE06", "charge": -1, "stable_for_fermi_levels_eV": [8.91, 9.39], "net_spin_μB": 1, "structure": "One La lies on an 8-fold site of Ca, with 7 F at 2.45 to 2.67 Å. A 4-fold site of F is empty, 2.15 Å from the La. Its largest moments, in μB, are 0.37 on La, 0.18 on Ca and 0.11 on F.", "energy_eV": {"HSE06": -3614.556}, "of_which_Kumagai_Oba_correction_eV": 0.135, "nearest_atoms": ["La 0.61 0.63 0.61", "Ca -1.91 0.68 -1.91", "Ca -1.96 -1.94 0.71", "Ca 0.71 -1.94 -1.96", "F -0.65 2.33 -0.64", "F -0.62 -0.70 2.29", "F 2.30 -0.71 -0.62", "F 2.16 2.14 -0.65", "F -0.65 2.15 2.16", "F 2.13 -0.68 2.12", "F 2.16 2.16 2.17", "F -0.63 -3.44 -0.62", "F -0.64 -0.67 -3.45", "F -3.45 -0.66 -0.64"], "next_state_found": {"method": "HSE06", "higher_by_eV": {"HSE06": 0.29}, "net_spin_μB": 1, "structure": "One F lies between the sites, with 1 La at 2.35 Å, 4 Ca at 2.40 to 2.98 Å and 7 F at 2.42 to 2.83 Å. One La lies on an 8-fold site of Ca, with 8 F at 2.35 to 2.59 Å. A 4-fold site of F is empty, 4.14 Å from the F and 4.32 Å from the La. A 4-fold site of F is empty, 1.94 Å from the F and 2.13 Å from the La. The two empty sites are 2.72 Å apart. Those two atoms are 2.35 Å apart. Its largest moments, in μB, are 0.19 on La, 0.13 on Ca, 0.11 on Ca, 0.11 on Ca and 0.10 on Ca."}}, {"method": "HSE06", "charge": -2, "stable_for_fermi_levels_eV": [9.39, 9.45], "net_spin_μB": 2, "structure": "One La lies on an 8-fold site of Ca, with 7 F at 2.52 to 2.74 Å. A 4-fold site of F is empty, 2.10 Å from the La. Its largest moments, in μB, are 0.72 on La, 0.12 on F, 0.12 on F, 0.12 on F, 0.10 on Ca and 0.10 on Ca.", "energy_eV": {"HSE06": -3605.17}, "of_which_Kumagai_Oba_correction_eV": 0.701, "nearest_atoms": ["La -0.61 0.61 0.61", "Ca -0.70 -1.88 -1.88", "Ca 1.88 0.70 -1.88", "Ca 1.88 -1.88 0.69", "F -2.39 -0.65 -0.65", "F 0.66 2.38 -0.67", "F 0.67 -0.67 2.38", "F 0.65 2.19 2.19", "F -2.19 -0.65 2.20", "F -2.19 2.20 -0.65", "F -2.19 2.19 2.19", "F 0.63 -0.63 -3.49", "F 0.63 -3.49 -0.63", "F 3.49 -0.64 -0.64"], "next_state_found": {"method": "HSE06", "higher_by_eV": {"HSE06": 0.24}, "net_spin_μB": 2, "structure": "One La lies on an 8-fold site of Ca, with 7 F at 2.37 to 2.67 Å. One F lies between the sites, with 1 La at 2.37 Å, 5 Ca at 2.42 to 2.97 Å and 6 F at 2.44 to 2.73 Å. A 4-fold site of F is empty, 2.18 Å from the La and 2.06 Å from the F. A 4-fold site of F is empty, 2.18 Å from the La and 2.21 Å from the F. The two empty sites are 2.72 Å apart. Those two atoms are 2.37 Å apart. Its largest moments, in μB, are 0.65 on La, 0.26 on Ca, 0.18 on Ca, 0.13 on Ca and 0.10 on F."}}, {"method": "HSE06", "charge": -3, "stable_for_fermi_levels_eV": null, "net_spin_μB": 1, "structure": "One La lies on an 8-fold site of Ca, with 7 F at 2.58 to 2.75 Å. A 4-fold site of F is empty, 2.19 Å from the La. Its largest moments, in μB, are 0.53 on La, 0.12 on F, 0.12 on F, 0.10 on Ca and 0.10 on Ca.", "energy_eV": {"HSE06": -3594.852}, "of_which_Kumagai_Oba_correction_eV": 1.632}], "search": {"charges_tried": [-4, -3, -2, -1, 0, 1, 2], "r2SCAN_relaxations_in_the_small_cell": 344, "r2SCAN_relaxations_in_the_main_cell": 47, "HSE06_relaxations": 14}, "host_crystal": {"lattice": "relaxed in r²SCAN", "primitive_cell_Å": ["2.7193 -2.7193 0.0000", "-2.7193 0.0000 -2.7193", "2.7193 2.7193 0.0000"], "atoms_Å": ["Ca 0.0000 0.0000 0.0000", "F 1.3596 -1.3596 -1.3596", "F 1.3596 1.3596 -1.3596"], "static_permittivity_in_r2SCAN_xx_yy_zz": [7.2, 7.2, 7.2], "supercells": {"small": {"atoms": 72, "nearest_image_Å": 10.2}, "main": {"atoms": 120, "nearest_image_Å": 12.8, "matrix": [[-4, -3, -1], [-2, 2, 1], [-2, -3, -4]], "k_point": [0.23, -0.23, 0.25]}, "large": {"atoms": 240, "nearest_image_Å": 16.3}}}, "notes_on_the_results": {"notes_with_values_in_HSE06_unless_they_name_another_method": ["La_Ca–v_F(+2) was, in r²SCAN, 0.44 eV lower with its parts further apart, which isn't counted.", "La_Ca(-1) has more of the host's atoms off their sites than at +1, so its further carriers may be held by the rearranged host as much as by the defect.", "La_Ca(-2) has more of the host's atoms off their sites than at +1, so its further carriers may be held by the rearranged host as much as by the defect.", "La_Ca(-2) has more electrons than such parts usually hold, near the conduction band, so some may be the host's own.", "La_Ca(-2) wasn't searched in full, and its shape wasn't carried to further charges or to pairs, so a pair's binding against it may be too weak.", "In HSE06 the host traps a hole by itself, 0.40 eV from the band's edge, so a further one that a defect holds no more than 0.05 eV deeper isn't counted."]}, "run_times": ["search of many r²SCAN relaxations, four at a time, in the small cell, 11 runs (71 to 72 atoms): 399 to 1,862 s each on 16 vCPUs (AMD EPYC).", "r²SCAN relaxation, in the main cell, 49 runs: 28 to 319 s each on 8 vCPUs (AMD EPYC, Intel Xeon).", "HSE06 band edges, in the primitive cell (3 atoms): 7 s on 32 vCPUs (AMD EPYC).", "r²SCAN band edges, in the primitive cell, 2 runs (3 atoms): 5 to 17 s each on 32 vCPUs (AMD EPYC).", "HSE06 relaxation, in the main cell, 15 runs: 5 to 11 s each on one H100.", "r²SCAN relaxation, in the large cell, 6 runs: 4 to 9 s each on one H100.", "PBE0 relaxation, in the main cell, 6 runs: 5 to 8 s each on one H100.", "PBE0 band edges, in the primitive cell (3 atoms): 6 s on 32 vCPUs (AMD EPYC)."]}